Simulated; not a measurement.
{"formula": "Mo2O4(P2O7)", "space_group": "Pnma", "property": "point defect", "of": {"defect": "F on O's site", "site": ["O", "4c", 0.046, 0.25, 0.0758]}, "method": {"name": "DD-RSH-CAM supercell at one k-point, with the atoms held where r²SCAN left them after a search in PBEsol, and corrected for its size", "program": "VASP 6.6.1, with our DFT code for the band gap and the permittivities, and pydefect 0.10.1 for the correction", "known_error": "Seventeen donors' levels were 0.19 eV from measured ones on average, but the six deeper than 0.1 eV were 0.4 off and the worst 1.7."}, "notes": ["VASP then ran DD-RSH-CAM on three of the defect's structures and on the perfect cell, with the atoms held. Those are the states that were stable in r²SCAN or might become so, and the hybrid hasn't tested any other charge. The valence-band top is the perfect cell's highest level, moved by r²SCAN's step from its k-point to the true top, and the gap of 6.2 eV is DD-RSH-CAM's by our DFT code. DD-RSH-CAM's share of exact exchange falls from 100% at short range to 31% at long range, which is the inverse of the crystal's electronic permittivity, and is half way between at 0.4 Å. Where a band edge is made of d levels whose shell isn't full, DD-RSH-CAM's gap can be far too wide: by 1 to 3 eV in the monoxides from MnO to NiO (Liu et al., 2020, J. Phys.: Condens. Matter 32, 015502). In our tests it is 0.7 eV too wide in TiO₂, whose shell is empty, and in LiCoO₂, whose cobalt has no moment, it is 6.5 eV where HSE06 gives 4.2.", "Only the nearest neighbours are listed, so longer bonds may be left out.", "The remaining notes are on the crystal's structure and ground state.", "A real form can lie above another if it is made at high pressure or temperature. DFT can also misrank two forms, as r²SCAN puts rutile above anatase, and hcp Co above bcc.", "In a wide-gap oxide of Ti, V, Nb, Ta, Mo or W, the gap in r²SCAN is typically 0 to 15% below the measured edge of absorption, by our tests."], "caution": "Some of these results are doubtful; see the notes after them.", "values": {"host_band_gap_eV": 6.23, "stable_charges": [1, 0], "transition_levels": [{"charges": "+1/0", "above_valence_band_eV": 3.34, "below_conduction_band_eV": 2.9}]}, "structure": {"cell": {"a": 12.681, "b": 6.315, "c": 10.621}, "sites": [["Mo", "4c", -0.0005, 0.25, 0.2231], ["Mo", "4c", 0.2498, 0.25, 0.4778], ["P", "4c", 0.0306, 0.25, 0.6883], ["P", "4c", 0.3436, 0.25, 0.9861], ["O", "4c", 0.046, 0.25, 0.0758], ["O", "4c", 0.107, 0.25, 0.5806], ["O", "4c", 0.112, 0.25, 0.3145], ["O", "4c", 0.3299, 0.25, 0.6019], ["O", "4c", 0.3363, 0.25, 0.3516], ["O", "4c", 0.4101, 0.25, 0.1006], ["O", "4c", 0.414, 0.25, 0.8633], ["O", "8d", 0.037, 0.0547, 0.7719], ["O", "8d", 0.2265, 0.5558, 0.4703]], "relaxed_in": "r²SCAN", "starting_structure": "a measured one from the Crystallography Open Database"}, "ground_state": {"method": "r²SCAN", "program": "our DFT code", "energy_above_hull_meV_per_atom": 17, "magnetic_order": "none"}, "notes_on_the_results": {"notes": ["Charges from +1 to −1 were calculated, in a supercell of 120 atoms whose images lie 12.4 Å apart. There, at one mean-value k-point, away from Γ, VASP relaxed eleven defect structures with PBEsol, and then, with r²SCAN, the best at each charge that the defect held. A relaxation stops, often at its first step in the second functional, once it is predicted to gain under 4 meV more in the first or 8 meV in the second, and that gain is counted. One that runs out of steps may have up to 50 meV left. The size correction (after Kumagai and Oba) uses a static permittivity of 5.9 to 10.5 by axis. Of three sites it is on the one that is lowest at a charge of +1, by 1.13 and 1.91 eV in PBEsol. Its other charges were started only there, and on another site its levels may differ. Of the nine sites that O has, only three were calculated.", "As the Fermi level rises through the gap, the defect's charge goes from +1 to 0. (+1/0) lies 3.34 eV above the valence-band top and 2.90 eV below the conduction-band bottom. No negative state was found to be stable in the gap.", "Counting from the valence-band top, the study from r²SCAN's energies, in HSE06's gap of 4.2 eV, has (+1/0) at 2.77 eV. That puts (+1/0) 1.45 eV below HSE06's conduction-band bottom.", "At a charge of +1, it has 1 Mo at 1.83 Å, where O had 1 Mo at 1.67 Å. At a charge of 0, with one unpaired electron and 80% of the atoms' spin on one Mo, it has 1 Mo at 1.89 Å, where O had 1 Mo at 1.67 Å.", "At a charge of +1, DD-RSH-CAM leaves a force of 1.9 eV/Å, net of any in the perfect cell, on an atom, so that state might gain up to some tenths of an eV by relaxing.", "At a charge of −1 the extra electrons spread widely from each of the search's usual starting structures that settled in PBEsol, whose conduction band lies too low. So three distorted starting structures were relaxed again at a k-point where that band lies 0.06 eV higher. None gave a settled structure with those electrons localised in the gap. A DX centre isn't ruled out.", "The remaining notes are on the crystal's structure and ground state.", "The crystal lies 17 meV per atom above another structure of this formula, one built by analogy with a form of W₂P₂O₁₁, in space group Pnma too but with its atoms arranged differently."]}, "run_times": {"this_property": ["Our DFT code, r²SCAN DFPT permittivity and Born charges with their ground state (60 atoms, 12 k-points, further k-points of its own for the field's response): 41 s on 16 vCPUs (AMD EPYC).", "Our DFT code, RPA@r²SCAN dielectric matrix at one q-point with its ground state (60 atoms, 2 k-points, 3,548 empty bands, 100 eV screening cutoff): 8.5 min on 16 vCPUs (AMD EPYC).", "Our DFT code, DD-RSH-CAM single point (60 atoms, 12 k-points): 5.5 min on 32 vCPUs (AMD EPYC).", "Our DFT code, DD-RSH-CAM's screened stand-in single point with band energies (60 atoms, 12 k-points, bands at 2 k-points): 6.7 min on 32 vCPUs (AMD EPYC).", "Our DFT code, r²SCAN single point (60 atoms, 12 k-points): 30 s on 4 vCPUs (AMD EPYC).", "Our DFT code, HSE06 single point with band energies (60 atoms, 12 k-points, bands at 2 k-points): 5.6 min on 32 vCPUs (AMD EPYC).", "Our DFT code, r²SCAN single point with band energies (60 atoms, 45 k-points, bands at 4 k-points): 19 s on 16 vCPUs (AMD EPYC).", "Our DFT code, r²SCAN DFPT Γ-point phonons, permittivity and Born charges with their ground state (60 atoms, 12 k-points, further k-points of its own for the field's response): 3.7 min on 16 vCPUs (AMD EPYC).", "pydefect, finite-size charge corrections, 13 runs: 2 to 3 s each on 4 vCPUs (AMD EPYC), summing to 37 s.", "Its runs, timed or not, include those on the perfect crystal, and the semilocal search for the defect's structures."]}}